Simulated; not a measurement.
{"formula": "Ba3In2P4", "space_group": "C2/c", "property": "band gap", "method": {"name": "HSE06, without phonons or spin–orbit coupling, but for the values that name the coupling", "program": "dft", "known_error": "In our tests on 150 semiconductors to which it gave 1 to 4 eV, HSE06 missed the measured gap by 0.3 eV on average, and was up to about 1 eV too narrow in ionic ones."}, "caution": "The crystal's structure or ground state is in some doubt; see the notes after the results.", "values": {"band_gap_eV": 1.82, "gap_type": "direct", "valence_top_at": "Γ", "conduction_bottom_at": "Γ", "least_direct_gap_eV": 1.82, "band_gap_with_spin_orbit_eV": 1.82}, "structure": {"cell": {"a": 14.012, "b": 10.871, "c": 7.07, "beta": 90.14}, "sites": [["Ba", "4e", 0, 0.0989, 0.25], ["Ba", "8f", 0.1225, 0.3705, 0.5438], ["In", "8f", 0.2037, 0.1224, 0.9158], ["P", "8f", 0.1162, 0.3253, 0.027], ["P", "8f", 0.1581, 0.0854, 0.568]], "relaxed_in": "r²SCAN+rVV10", "starting_structure": "a calculated one from the Materials Project"}, "ground_state": {"method": "r²SCAN+rVV10", "program": "dft", "energy_above_hull_meV_per_atom": 0, "band_gap_eV": 1.48, "magnetic_order": "none"}, "notes_on_the_results": {"notes": ["Spin–orbit coupling doesn't change the gap in r²SCAN on this structure, and so is taken not to change HSE06's.", "The remaining notes are on the crystal's structure and ground state.", "Learned potentials relaxed some other structures of this formula and put them higher, and DFT didn't calculate them, so one may still be lower."]}, "run_times": {"this_property": ["HSE06 single point with band energies (18 atoms, 36 k-points, bands at 3 k-points): 26 s on 32 vCPUs (AMD EPYC).", "r²SCAN single point (18 atoms, 24 k-points): 9 s on 4 vCPUs (AMD EPYC).", "r²SCAN single point (18 atoms, 90 k-points): 9 s on 16 vCPUs (AMD EPYC).", "r²SCAN single point with band energies, 3 runs (18 atoms, 24 k-points): from 9 s (bands at 15 k-points) to 17 s (bands at 58 k-points) on 16 vCPUs (AMD EPYC), summing to 36 s.", "r²SCAN+SOC single point with band energies (18 atoms, 24 k-points, with a search for the band edges over many further k-points): 22 s on 16 vCPUs (AMD EPYC).", "Together these used 32 vCPU-minutes.", "Of these, the runs added for a study of the band edges with spin–orbit coupling (methods run: r²SCAN, r²SCAN+SOC) used 18 vCPU-minutes.", "A calculation may also rest on runs that weren't added for it."]}}